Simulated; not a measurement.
{"formula": "K2Fe2O(AsO4)2", "space_group": "Pnma", "property": "electronic permittivity and Born charges", "method": {"name": "HSE06 perturbation theory, with the ions held, on the structure from r²SCAN+U (U = 2.5 eV on Fe), in its magnetic order", "program": "dft", "known_error": "In our tests of HSE06 on 15 magnetic insulators, beside four in which it gave no value or didn't finish, the electronic permittivity was typically 6% from the measured one, and no crystal's mean error was much over 10%, except in two compounds of Eu, whose values were 20 and 51% too high."}, "notes": ["The indices and the reflectance, at normal incidence, hold well below the gap and above the vibrations, and the polarisability is by Clausius and Mossotti's relation. A single permittivity is a mean over directions, and the single index and the reflectance follow from the mean electronic permittivity. The principal indices are listed lowest first, and the birefringence is their spread.", "Tensors have x along a and y in the plane of a and b, and a Born tensor is that of the atom at its site's listed position, with a row for each direction of the field. An element's sites are numbered in the structure's order.", "The structure's stability wasn't tested in HSE06.", "The remaining notes are on the crystal's structure and ground state.", "A non-collinear magnetic order, of which none was calculated, may be lower.", "In our tests on oxides, the gap in r²SCAN with a U missed measured ones by 0.5 eV on average, and was about as often too wide as too narrow.", "r²SCAN+U can choose the wrong magnetic order, or give one to a crystal that really has none."], "caution": "Some of these results are doubtful; see the notes after them.", "structure": {"cell": {"a": 8.55, "b": 5.772, "c": 17.908}, "sites": [["K", "4c", 0.0436, 0.25, 0.2337], ["K", "4c", 0.0959, 0.25, 0.6315], ["Fe", "4a", 0, 0, 0], ["Fe", "4c", 0.2146, 0.25, 0.4326], ["As", "4c", 0.183, 0.25, 0.8518], ["As", "4c", 0.3244, 0.25, 0.0592], ["O", "4c", 0.0075, 0.25, 0.4754], ["O", "4c", 0.0448, 0.25, 0.9226], ["O", "4c", 0.0852, 0.25, 0.7728], ["O", "4c", 0.322, 0.25, 0.1518], ["O", "4c", 0.4391, 0.25, 0.4341], ["O", "8d", 0.1984, 0.5128, 0.3616], ["O", "8d", 0.2328, 0.0076, 0.0249]], "relaxed_in": "r²SCAN+U (U = 2.5 eV on Fe)", "starting_structure": "a calculated one from the Materials Project"}, "values": {"electronic_permittivity": 3.13, "refractive_index": 1.77, "principal_refractive_indices": [1.669, 1.812, 1.819], "birefringence": 0.15, "reflectance_below_the_gap": 0.077, "electronic_polarisability_Å3_per_formula_unit": 21.9, "electronic_permittivity_tensor": [[3.28, 0, 0], [0, 3.31, 0], [0, 0, 2.79]], "born_charges_e": [{"site": "K1", "mean": 1.28, "tensor": [[1.17, 0, 0.05], [0, 1.12, 0], [-0.01, 0, 1.56]]}, {"site": "K2", "mean": 1.23, "tensor": [[1.18, 0, -0.04], [0, 1.15, 0], [-0.01, 0, 1.37]]}, {"site": "Fe1", "mean": 3.44, "tensor": [[3.81, -0.18, -0.66], [0.2, 4.36, 0.54], [-0.01, -0.31, 2.15]]}, {"site": "Fe2", "mean": 3.67, "tensor": [[4.26, 0, -0.83], [0, 4.27, 0], [0.48, 0, 2.48]]}, {"site": "As1", "mean": 3.58, "tensor": [[3.03, 0, -0.17], [0, 4.06, 0], [0.12, 0, 3.66]]}, {"site": "As2", "mean": 3.7, "tensor": [[4.59, 0, 0.19], [0, 3.66, 0], [0.48, 0, 2.85]]}, {"site": "O1", "mean": -2.02, "tensor": [[-3.89, 0, 0.2], [0, -1.14, 0], [-0.01, 0, -1.04]]}, {"site": "O2", "mean": -1.9, "tensor": [[-1.57, 0, 0.92], [0, -2.0, 0], [0.72, 0, -2.14]]}, {"site": "O3", "mean": -1.54, "tensor": [[-1.15, 0, -0.26], [0, -1.29, 0], [-0.47, 0, -2.18]]}, {"site": "O4", "mean": -1.54, "tensor": [[-1.42, 0, -0.08], [0, -1.26, 0], [-0.07, 0, -1.95]]}, {"site": "O5", "mean": -2.2, "tensor": [[-2.5, 0, -0.48], [0, -2.8, 0], [-0.39, 0, -1.3]]}, {"site": "O6", "mean": -1.89, "tensor": [[-1.38, -0.43, 0.08], [-0.57, -2.82, 0.73], [0.02, 0.55, -1.47]]}, {"site": "O7", "mean": -1.96, "tensor": [[-2.36, -0.5, -0.5], [-0.5, -2.25, -0.72], [-0.36, -0.46, -1.27]]}]}, "ground_state": {"method": "r²SCAN+U", "program": "dft", "energy_above_hull_meV_per_atom": 0, "magnetic_order": "antiferromagnetic"}, "notes_on_the_results": {"notes": ["Those differ slightly, which adds to the error of any difference between the runs, and can by itself fail a check.", "The field's k-mesh was a little too coarse. So HSE06's response is corrected by half of the change that PBEsol+U shows from that mesh to a converged one, since HSE06's electronic permittivity changed by about that share in our tests. Uncorrected, the mean electronic permittivity is 3.12."]}, "run_times": {"this_property": ["HSE06 single point (60 atoms, 6 k-points, spin-polarised): 85 s on 16 vCPUs (AMD EPYC).", "HSE06 DFPT permittivity and Born charges with their ground state (60 atoms, 6 k-points, spin-polarised): 79 min on 32 vCPUs (Intel Xeon).", "PBEsol+U single point, 2 runs (60 atoms, spin-polarised): 10 s (12 k-points) and 1.7 min (60 k-points) on 16 vCPUs.", "PBEsol+U single point with band energies, 2 runs (60 atoms, 60 k-points, spin-polarised): 78 s (bands at 27 k-points) and 1.8 min (bands at 12 k-points) on 16 vCPUs (Intel Xeon).", "PBEsol+U DFPT permittivity and Born charges with their ground state (60 atoms, 6 k-points, spin-polarised): 20 min on 16 vCPUs (Intel Xeon).", "PBEsol+U DFPT permittivity and Born charges with their ground state (60 atoms, 24 k-points, further k-points of its own for the field's response, spin-polarised): 18 min on 16 vCPUs (Intel Xeon).", "Together these used 54 vCPU-hours."]}}